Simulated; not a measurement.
{"formula": "InGeTe3", "space_group": "R-3", "property": "point defect", "of": {"defect": "O on Te's site"}, "method": {"name": "r²SCAN+rVV10 supercell at one k-point, searched from several starting structures in PBEsol, corrected for its size, and set against HSE06's band edges", "program": "VASP 6.6.1, with our DFT code for the band edges and the permittivity, and pydefect 0.10.1 for the correction", "known_error": "This sort of defect wasn't checked systematically, but donors' levels deeper than 0.1 eV were 0.4 eV from measured ones on average, and anion vacancies' 0.6 eV; formation energies were 0.5 eV off for Schottky and Frenkel pairs, nearly all in halides, and a like calculation of neutral oxygen vacancies was 0.8 eV off."}, "notes": ["Charges from +2 to −2 were calculated, in a supercell of 50 atoms whose images lie 10.9 Å apart. There, at one mean-value k-point, away from Γ, VASP relaxed 18 defect structures with PBEsol, and then, with r²SCAN+rVV10, the best at each charge that the defect held. A relaxation stops, often at its first step in the second functional, once it is predicted to gain under 4 meV more in the first or 8 meV in the second, and that gain is counted. One that runs out of steps may have up to 50 meV left. The size correction (after Kumagai and Oba) uses a static permittivity of 10 to 22 by axis.", "O₂ is taken as no richer than at 1000 K and 1 bar, and all else is at 0 K.", "The remaining notes are on the crystal's structure and ground state.", "Without spin–orbit coupling, a narrow gap in r²SCAN+rVV10 of a compound of Sb, Te, Hg or Tl can be too wide as well as too narrow.", "With spin–orbit coupling a gap in r²SCAN+rVV10 is usually too narrow, so it needn't be nearer the real one than the gap without."], "caution": "Some of these results are doubtful; see the notes after them.", "structure": {"cell": {"a": 7.144, "c": 21.591}, "sites": [["In", "6c", 0, 0, 0.1664], ["Ge", "6c", 0, 0, 0.4442], ["Te", "18f", 0.0012, 0.348, 0.4119]], "relaxed_in": "r²SCAN+rVV10", "starting_structure": "a calculated one from the Open Quantum Materials Database"}, "values": {"host_band_gap_eV": 1.15, "stable_charges": [0, -2], "transition_levels": [{"charges": "0/-2", "above_valence_band_eV": 1.13, "below_conduction_band_eV": 0.02}], "formation_energy_with_fermi_level_at_valence_band_top_eV": {"+2": 2.42, "0": 1.56, "-1": 2.94, "-2": 3.82}, "formation_energy_with_fermi_level_in_mid_gap_eV": 1.56, "growth_for_these_energies": {"favours_the_defect": "most", "chemical_potentials_from_elements_at_0_K_eV": {"O": -2.85, "Te": -0.19}, "in_equilibrium_with": ["elemental Ge", "solid In₂Te₃ from our own calculations", "solid GeO₂ from the Materials Project"]}, "capture_of_a_carrier": {"charge_before": -2, "captures": "hole", "zero_phonon_line_eV": 0.88, "relaxation_energy_eV": 0.38, "mean_phonon_energy_meV": 16, "huang_rhys_factor": null, "classical_barrier_to_nonradiative_capture_eV": 0.17, "emission_peak_if_radiative_eV": 0.5, "emission_width_at_300_K_eV": 0.33}}, "ground_state": {"method": "r²SCAN+rVV10", "program": "our DFT code", "energy_above_hull_meV_per_atom": 0, "magnetic_order": "none"}, "notes_on_the_results": {"notes": ["Aligned by the mean electrostatic potential, HSE06's valence-band top lies 0.18 eV below r²SCAN+rVV10's, and its conduction-band bottom 0.11 eV above r²SCAN+rVV10's, whose gap is 0.86 eV with the supercell's settings. These values leave out spin–orbit coupling, which narrows the ground state's gap by 0.16 eV. Unless it is said below, a deep level stays put while those edges move, so its depth changes by that edge's shift.", "The level (0/−2) takes more than one electron at once (negative U), and there the charge −1 lies 0.25 eV higher. No positive state was found to be stable in the gap (though the crossing (+2/0) lies only 0.43 eV inside the valence band).", "At a charge of 0, it has 1 Ge at 1.84 Å and 2 In at 2.35 Å, where Te had 1 Ge at 2.58 Å and 2 In at 3.01 Å, and lies 0.9 Å off the site. At a charge of −2, it has 1 Ge at 1.92 Å and 2 In at 2.23 Å, where Te had 1 Ge at 2.58 Å and 2 In at 3.01 Å, and lies 1.0 Å off the site, and one Ge atom has moved 1.0 Å towards the defect's site.", "At a charge of −2 the defect can capture a hole from the valence-band top, which frees 0.88 eV. The atoms then move, by 13.0 amu^½ Å in mass-weighted distance, and give 0.38 eV to phonons, so the emission peaks at 0.50 eV. Of that relaxation, 0.06 eV is the correction for the cell's size, mostly for the ions' polarisation beyond it. The motion and its forces are only those within the cell. By the forces that set off that motion, the phonons' mean energy is 16 meV, and so the Huang–Rhys factor is 24. That makes the band 0.18 eV wide at half its height in the cold, and 0.33 eV at 300 K. The two states' parabolas cross 0.17 eV up, which is the classical barrier to capture without light. Any error in HSE06's gap passes into these energies. This capture is at the level (−1/−2), 0.88 eV above the valence-band top and 0.27 eV below the conduction-band bottom. That isn't among the levels above, since the state at a charge of −1 misses being stable by 0.25 eV where it comes nearest. In that state, with one unpaired electron, it has 1 Ge at 1.85 Å and 2 In at 2.31 Å, where Te had 1 Ge at 2.58 Å and 2 In at 3.01 Å, and lies 1.0 Å off the site. Stiff modes rule the phonons' mean energy, and far softer ones the atoms' motion, so that Huang–Rhys factor can't be trusted. In our tests in GaN, this method's emission peaks were 0.15 to 0.9 eV too low.", "That near the conduction-band bottom, and at so high a charge, (0/−2) may not lie in the gap at all, given the error of the correction for the cell's size.", "The level (0/−2) lies inside r²SCAN's own conduction band, and would leave the gap if it moved with that edge to HSE06's. An electron that might trap itself beside it wasn't sought. Only the nearest neighbours are listed, so longer bonds may be left out."]}, "run_times": {"this_property": ["Our DFT code, r²SCAN single point, 2 runs (10 atoms): 7 s (50 k-points) and 13 s (128 k-points) on 4 vCPUs (AMD EPYC).", "Our DFT code, r²SCAN single point with band energies, 2 runs (10 atoms, 81 k-points): 7 s (bands at 60 k-points) and 8 s (bands at 88 k-points) on 16 vCPUs (AMD EPYC).", "Our DFT code, r²SCAN single point with band energies, 5 runs (10 atoms): from 10 s (81 k-points, bands at 7 k-points) to 23 s (81 k-points, bands at 19 k-points) on 4 vCPUs, summing to 69 s.", "Our DFT code, HSE06 single point with band energies (10 atoms, 4×4×4 k-mesh, bands at 3 k-points): 1.7 min on 16 vCPUs (AMD EPYC).", "Our DFT code, r²SCAN DFPT Γ-point phonons, permittivity and Born charges with their ground state (10 atoms, 81 k-points, 9×9×9 k-mesh for the density and further k-points of its own for the field's response): 2.8 min on 16 vCPUs (AMD EPYC).", "pydefect, finite-size charge corrections, 19 runs: 2 to 3 s each on 4 vCPUs (AMD EPYC), summing to 44 s.", "Its runs, timed or not, include those on the perfect crystal, and any on an element, but not those behind its hull of competing phases."]}}